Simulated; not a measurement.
{"solid": "ZrAl3", "about": "A crystal that was calculated as a possible film or rival in conductors' atomic layer deposition. It may be unstable, or no solid at these temperatures. It was relaxed from 2 structures of databases, of which the lowest goes on, with no shaking. No other forms were searched, so this needn't be the lowest or the usual one.", "method": "Plane-wave PAW DFT, with no Hubbard U or spin–orbit coupling. rev-vdW-DF2 made the structures, and the other functionals are single points on those. Each energy had a search for lower electronic states, and is extrapolated to no smearing. optB88-vdW is close kin to rev-vdW-DF2, so their agreement shows little, and RPBE has no dispersion, which leaves layered and molecular crystals strained or unbound. Every functional's thermal terms come from rev-vdW-DF2's harmonic phonons (by phonopy), at a fixed volume, with no electronic, magnetic or configurational entropy. Melting, sublimation and other changes of phase are ignored.", "lab_check": "Against 26 measured enthalpies of formation of silicides and aluminides, the mean absolute error was 0.032 eV an atom (5.9% of the mean size) in rev-vdW-DF2, 0.046 (8.6%) in r²SCAN+rVV10, 0.049 (9.1%) in optB88-vdW and 0.026 (4.8%) in RPBE. In rev-vdW-DF2, 226 differences between them of over 0.1 eV an atom (0.29 on average) were 15% off, and 100% had the right sign. So rev-vdW-DF2 met our pass mark (0.07 eV an atom and 15%, with differences under 50% off and 85% right in sign). Other solids weren't checked.", "formation_in_eV_an_atom": {"from": "solid Zr and solid Al", "static_energy": {"rev-vdW-DF2": -0.498, "r²SCAN+rVV10": -0.535, "optB88-vdW": -0.497, "RPBE": -0.481}, "agreement_on_that": "The methods agree on the sign, and range over 0.05 eV an atom, or 11% of their mean.", "enthalpy_at_298_K": {"rev-vdW-DF2": -0.495, "r²SCAN+rVV10": -0.532, "optB88-vdW": -0.494, "RPBE": -0.478}, "free_energy_at_200_°C": {"rev-vdW-DF2": -0.466, "r²SCAN+rVV10": -0.503, "optB88-vdW": -0.465, "RPBE": -0.449}, "free_energy_at_300_°C": {"rev-vdW-DF2": -0.459, "r²SCAN+rVV10": -0.497, "optB88-vdW": -0.459, "RPBE": -0.443}, "free_energy_at_400_°C": {"rev-vdW-DF2": -0.453, "r²SCAN+rVV10": -0.491, "optB88-vdW": -0.452, "RPBE": -0.436}}, "in_rev-vdW-DF2": {"space_group": "I4/mmm (139)", "volume_in_Å³_an_atom": 17.36, "shortest_distances_in_Å": {"Al–Al": 2.834, "Al–Zr": 2.836}, "structure": {"cell": {"a_Å": 4.007, "b_Å": 4.007, "c_Å": 9.1, "alpha": 102.719, "beta": 77.281, "gamma": 90.0}, "fractional_positions": "Zr 0.1187 0.8813 0.7626; Zr 0.8813 0.1187 0.2374; Al 0.0000 0.5000 0.0000; Al 0.5000 0.0000 0.0000; Al 0.2500 0.2500 0.5000; Al 0.7500 0.7500 0.5000; Al 0.3749 0.6251 0.2501; Al 0.6251 0.3749 0.7499"}, "other_forms": [{"space_group": "Pm-3m (221)", "higher_by_eV_an_atom": 0.027}], "phonons": {"atoms_in_the_supercell": 32, "highest_in_cm⁻¹_with_no_LO–TO_splitting": 362, "zero_point_energy_in_eV_an_atom": 0.043, "entropy_at_298_K_in_J/K_a_mole_of_formula_units": 99.9}}, "run_times": ["rev-vdW-DF2 relaxation of a crystal, 2 runs (4 to 8 atoms): 8 to 17 s each on 16 vCPUs (AMD EPYC).", "rev-vdW-DF2 single point, with a search for lower electronic states, 2 runs (4 to 8 atoms): 8 to 76 s each on 16 vCPUs (AMD EPYC, Intel Xeon).", "r²SCAN+rVV10 single point, with a search for lower electronic states (8 atoms): 36 s on 16 vCPUs (AMD EPYC).", "optB88-vdW single point, with a search for lower electronic states (8 atoms): 55 s on 16 vCPUs (Intel Xeon).", "RPBE single point, with a search for lower electronic states (8 atoms): 52 s on 16 vCPUs (Intel Xeon).", "rev-vdW-DF2 forces for phonopy's finite displacements, in the DFT code (32 atoms): 188 s on 16 vCPUs (Intel Xeon)."]}